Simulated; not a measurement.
{"formula": "Th2Au3Ga", "space_group": "Pmm2", "property": "magnetic ground state among collinear orders", "method": {"name": "r²SCAN", "program": "dft", "known_error": "On metals with no moment on V to Ni or in an f shell in our tests, it told rightly whether a magnet has a net moment or is an antiferromagnet in 4 of 7, gave moments to 7 of 18 that have no magnetic order, and made weak magnets' moments several times too large. Its competing phases and elements may have used any of our builds. Put on one zero, their energies agreed within 0.13 meV per atom in nine of ten, but about one magnetic run in fifty ended in another state."}, "notes": ["The moments are spins alone, and a site's is that within a sphere whose radius is about 0.4 of its atom's shortest bond.", "A label such as Th1 counts that element's sites, in the structure's order.", "The values with spin–orbit coupling rest on a further run, with no atom moved and the spins started along c. All the others leave it out.", "The polarisation is averaged over about 0.1 eV."], "caution": "Some of these results are doubtful; see the notes after them.", "structure": {"cell": {"a": 3.587, "b": 4.666, "c": 8.124}, "sites": [["Th", "1a", 0, 0, 0], ["Th", "1b", 0, 0.5, 0.4877], ["Au", "1c", 0.5, 0, 0.3322], ["Au", "1c", 0.5, 0, 0.674], ["Au", "1d", 0.5, 0.5, 0.1466], ["Ga", "1d", 0.5, 0.5, 0.8224]], "relaxed_in": "r²SCAN", "starting_structure": "a calculated one from the Alexandria database"}, "values": {"magnetic_order": "ferromagnetic", "kind_of_order_is_decided_in_this_method": true, "net_moment_μB_per_formula_unit": 0.48, "magnetisation_T": 0.041, "site_moments_μB": {"Th1": 0.1, "Th2": 0.1}, "spin_polarisation_at_fermi_level_percent": 3, "with_spin_orbit": {"net_spin_moment_μB_per_formula_unit": 0.43}, "without_it_on_the_same_k_points": {"net_spin_moment_μB_per_formula_unit": 0.47}, "list_of_orders": [{"order": "parallel spins", "energy_meV_per_magnetic_atom": 0}, {"order": "no moments", "energy_meV_per_magnetic_atom": 5.4}]}, "ground_state": {"method": "r²SCAN", "program": "dft", "energy_above_hull_meV_per_atom": 9}, "notes_on_the_results": {"notes": ["By their coarse meshes of k-points, the list's energies can be several meV off.", "DFT often gives a metal weak moments that the real one lacks, so this one's may not be real.", "This is the lowest state found from seven collinear starts. The list's distances and energies, per Th, are from rougher runs with fewer k-points, on the structure relaxed from parallel spins. With the two compared states relaxed and with the full k-points, the best other state lies 7.5 meV per Th higher."]}}